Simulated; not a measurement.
{"formula": "Mg2SnO4", "space_group": "P4_122", "property": "electronic permittivity and Born charges", "method": {"name": "HSE06 perturbation theory, with the ions held, on the structure from r²SCAN", "program": "dft", "known_error": "In our tests of HSE06 on 19 crystals without moments, the electronic permittivity was typically 2% from the measured one, and at worst 35% too low."}, "notes": ["Those differ slightly, which adds to the error of any difference between the runs, and can by itself fail a check.", "The indices and the reflectance, at normal incidence, hold well below the gap and above the vibrations, and the polarisability is by Clausius and Mossotti's relation. A single permittivity is a mean over directions, and the single index and the reflectance follow from the mean electronic permittivity. The principal indices are listed lowest first, and the birefringence is their spread.", "Tensors have x along a and y in the plane of a and b, and a Born tensor is that of the atom at its site's listed position, with a row for each direction of the field. An element's sites are numbered in the structure's order.", "The structure's stability wasn't tested in HSE06.", "The values leave out spin–orbit coupling.", "The remaining notes are on the crystal's structure and ground state.", "The gap in r²SCAN is typically 20 to 30% too narrow, by our tests."], "caution": "Some of these results are doubtful; see the notes after them.", "values": {"electronic_permittivity": 3.16, "refractive_index": 1.78, "principal_refractive_indices": [1.776, 1.776, 1.777], "birefringence": 0.001, "reflectance_below_the_gap": 0.078, "electronic_polarisability_Å3_per_formula_unit": 8.05, "electronic_permittivity_tensor": [[3.15, 0, 0], [0, 3.15, 0], [0, 0, 3.16]], "born_charges_e": [{"site": "Mg1", "mean": 1.95, "tensor": [[2.3, 0, -0.38], [0, 1.62, 0], [-0.26, 0, 1.94]]}, {"site": "Mg2", "mean": 2.13, "tensor": [[2.14, -0.03, 0.16], [-0.03, 2.14, -0.16], [-0.08, 0.08, 2.12]]}, {"site": "Sn", "mean": 3.69, "tensor": [[3.79, 0, 0.49], [0, 3.53, 0], [0.62, 0, 3.74]]}, {"site": "O1", "mean": -1.92, "tensor": [[-2.08, -0.22, -0.08], [-0.21, -1.92, -0.02], [-0.11, 0.03, -1.74]]}, {"site": "O2", "mean": -1.97, "tensor": [[-1.85, 0.23, -0.07], [0.22, -1.91, 0], [-0.15, 0.05, -2.16]]}]}, "structure": {"cell": {"a": 6.113, "c": 8.635}, "sites": [["Mg", "4a", 0, 0.2326, 0], ["Mg", "4c", 0.251, 0.251, 0.375], ["Sn", "4b", 0.5, 0.2343, 0], ["O", "8d", 0.0132, 0.2532, 0.7578], ["O", "8d", 0.2552, 0.4782, 0.9905]], "relaxed_in": "r²SCAN", "starting_structure": "a calculated one from the Alexandria database"}, "ground_state": {"method": "r²SCAN", "program": "dft", "energy_above_hull_meV_per_atom": 0, "magnetic_order": "none"}, "notes_on_the_results": {"notes": ["The field's k-mesh was a little too coarse. So HSE06's response is corrected by two thirds of the change that r²SCAN shows from that mesh to a converged one, since HSE06's electronic permittivity changed by about that share in our tests. Uncorrected, the mean electronic permittivity is 3.13."]}, "run_times": {"this_property": ["HSE06 single point (28 atoms, 8 k-points): 14 s on 16 vCPUs (AMD EPYC).", "HSE06 DFPT permittivity and Born charges with their ground state (28 atoms, 8 k-points): 6.5 min on 16 vCPUs (AMD EPYC).", "r²SCAN DFPT permittivity and Born charges with their ground state (28 atoms, 8 k-points): 2.2 min on 4 vCPUs (AMD EPYC).", "r²SCAN DFPT permittivity and Born charges with their ground state (28 atoms, 36 k-points, further k-points of its own for the field's response): 17 s on 16 vCPUs (AMD EPYC).", "Together these used 2.0 vCPU-hours."]}}